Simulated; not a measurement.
{"formula": "RbAuI2Br2", "space_group": "P2_1/c", "property": "spin–orbit splittings at the band edges", "method": {"name": "r²SCAN with spin–orbit coupling", "program": "dft", "known_error": "In our tests on 11 semiconductors with no atom heavier than tellurium, r²SCAN's split-off energies were typically 5% under the measured ones (in Carrier and Wei, arXiv:cond-mat/0403409), while its gaps are usually too narrow, and its spin splittings have had only one test against measurement (Sakano et al., arXiv:1205.3005)."}, "notes": ["The bands, and so the gap, were made self-consistent with spin–orbit coupling, with no atom moved.", "The crystal has an inversion, which with time reversal keeps every level twofold, so no band's spins are split.", "Coordinates of k are in the reciprocal axes of the conventional cell.", "The remaining notes are on the crystal's structure and ground state.", "In our tests on compounds of Rh, Ir, Pd, Pt or Au with oxygen or a halogen, the gap in r²SCAN+rVV10 was typically 30 to 50% narrower than HSE06's, which may itself be too wide.", "With spin–orbit coupling a gap in r²SCAN+rVV10 is usually too narrow, so it needn't be nearer the real one than the gap without."], "values": {"r²SCAN_gap_without_the_coupling_eV": 1.11, "r²SCAN_gap_with_the_coupling_eV": 0.99, "valence_top_at": "near k = (0.17, 0.35, 0.38)", "conduction_bottom_at": "Γ", "valence_spin_splitting_meV": 0, "valence_spin_splitting_coefficient_α_eV_Å": 0, "conduction_spin_splitting_meV": 0, "conduction_spin_splitting_coefficient_α_eV_Å": 0}, "structure": {"cell": {"a": 7.464, "b": 6.369, "c": 10.419, "beta": 120.15}, "sites": [["Rb", "2a", 0, 0, 0], ["Au", "2d", 0.5, 0, 0.5], ["I", "4e", 0.4521, 0.1776, 0.8228], ["Br", "4e", 0.1208, 0.5328, 0.8769]], "relaxed_in": "r²SCAN+rVV10", "starting_structure": "a calculated one, made by putting other elements into a structure from the Materials Project or the Crystallography Open Database and relaxing it with the learned potential PET-OMat"}, "ground_state": {"method": "r²SCAN+rVV10", "program": "dft", "energy_above_hull_meV_per_atom": 0, "magnetic_order": "none"}, "notes_on_the_results": {"notes": ["Without the coupling, neither edge is a threefold level that lies clear of the other bands, so no split-off energy is given."]}, "run_times": {"this_property": ["r²SCAN single point, 2 runs (12 atoms): 16 s (24 k-points) and 36 s (90 k-points) on 4 vCPUs (Intel Xeon).", "r²SCAN single point with band energies, 2 runs (12 atoms, 24 k-points): 8 s (bands at 49 k-points) and 10 s (bands at 74 k-points) on 16 vCPUs (AMD EPYC).", "r²SCAN single point with band energies (12 atoms, 24 k-points, bands at 30 k-points): 32 s on 4 vCPUs (Intel Xeon).", "r²SCAN+SOC single point with band energies (12 atoms, 24 k-points, with a search for the band edges over many further k-points): 32 s on 16 vCPUs (Intel Xeon).", "Together these used 19 vCPU-minutes."]}}